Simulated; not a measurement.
{"formula": "Rb3AcPu2O9", "space_group": "P-3m1", "property": "refractive index and optical absorption", "method": {"name": "r²SCAN by independent particles, moved to HSE06's gap, without excitons, local fields, phonons or spin–orbit coupling", "program": "dft", "known_error": "We have no test on magnets, and in our tests on 54 other crystals with direct gaps over 1.2 eV, it missed the refractive index measured below the gap by 3% on average."}, "notes": ["Spin–orbit coupling, which is left out, splits a partly filled f shell, and may change the gap and this spectrum markedly.", "The onsets share the error of HSE06's gap. We have no test on such magnets, and in our tests on four magnetic dioxides of actinides HSE06 missed the measured gap by 0.3 eV on average.", "The remaining notes are on the crystal's structure and ground state.", "A partly filled 5f shell has several states in r²SCAN, and a calculation can end in one that is up to 0.1 eV per atom above the lowest, with another gap and another ranking of the magnetic orders.", "r²SCAN puts the filled 5f levels of plutonium too high and the empty ones too low, so the real gap may be much wider than r²SCAN's, as it was by 1.5 to 2 eV in our tests of three dioxides.", "With spin–orbit coupling a gap in r²SCAN is usually too narrow, so it needn't be nearer the real one than the gap without.", "r²SCAN can choose the wrong magnetic order, or give one to a crystal that really has none."], "caution": "Some of these results are doubtful; see the notes after them.", "structure": {"cell": {"a": 6.231, "c": 7.667}, "sites": [["Rb", "1a", 0, 0, 0], ["Rb", "2d", "1/3", "2/3", 0.3303], ["Ac", "1b", 0, 0, 0.5], ["Pu", "2d", "1/3", "2/3", 0.845], ["O", "3e", 0.5, 0, 0], ["O", "6i", 0.1821, 0.8179, 0.6926]], "relaxed_in": "r²SCAN", "starting_structure": "a calculated one from the Alexandria database"}, "values": {"refractive_index_at_long_wavelengths": 2.13, "electronic_permittivity": 4.52, "refractive_index_at_589_nm": 2.23, "birefringence_at_long_wavelengths": 0.033, "birefringence_at_589_nm": 0.052, "abbe_number": null, "onset_of_direct_absorption_at_1_per_μm_eV": 2.58, "onset_above_band_gap_eV": 0.06, "onset_of_direct_absorption_at_10_per_μm_eV": 3.75, "direct_absorption_at_589_nm_per_μm": 0, "efficiency_of_an_ideal_solar_cell_0.5_μm_thick_by_direct_absorption_percent": 7.7}, "ground_state": {"method": "r²SCAN", "program": "dft", "energy_above_hull_meV_per_atom": 56, "magnetic_order": "antiferromagnetic"}, "notes_on_the_results": {"notes": ["Every transition is moved up by 1.74 eV, which makes the least direct gap 2.55 eV, as in HSE06. The band gap in HSE06 is 2.51 eV, and without phonons nothing is absorbed between the two.", "The transition across r²SCAN's least direct gap, at M, is forbidden or nearly so: its Kane energy 2|p|²/m is under 0.01 eV. No transition at that point up to 3.0 eV higher has a mean Kane energy of 1 eV.", "Some polarisation reaches 1 per μm at 2.56 eV, and at 2.67 eV all of them do, a spread of 0.11 eV.", "Up to 10 eV, the mean ε₂, smoothed by 0.1 eV, has peaks of 0.28 at 2.7 eV, 3.4 at 3.9 eV, 4.8 at 4.7 eV and 5.6 at 6.5 eV.", "The mean index rises by 0.1424 from 656 to 486 nm, for an Abbe number of 8.7, which doesn't count, since the crystal absorbs at or near those wavelengths.", "Sunlight (AM1.5G) offers 6.1 mA/cm² above the band gap of 2.51 eV, of which a film 500 nm thick on a mirror, with no reflection at its front, absorbs 3.8. With only the radiative loss of a perfect absorber with that gap, a film's efficiency would be 7.7%. That is as uncertain as the absorption near the edge.", "The shift exceeds the gap that it corrects, so the strength of the absorption near the edge is uncertain. Where that absorption is strong, the index is uncertain too, even at long wavelengths. In a magnet one shift for all transitions is crude, and those within an ion's own shell, which colour many such crystals, are missing. Its magnetic order, with its orbitals, has less symmetry than the given structure, and so adds to any difference between polarisations. Domains, or warmth, would average that part out. With Pu, spin–orbit coupling could lower the edge by anything from almost nothing to about 1.2 eV, and no value from this spectrum is corrected for that. If p, d or f levels of Pu form a band edge, spin–orbit coupling mixes them, which can brighten a weak or forbidden transition, though not one that parity forbids, and can shrink the spread between polarisations. r²SCAN misplaces the f levels of Pu, so the transitions from or to them are unreliable.", "The order of its spins splits polarisations that the given structure makes alike, so the spread of the onsets is unsure, and the birefringence may owe something to that order.", "The remaining notes are on the crystal's structure and ground state.", "The ground state's moments on plutonium are the spins alone, without the orbital moments that spin–orbit coupling brings. The real moments on plutonium, and their order, may be quite different, or they may vanish.", "A distortion to a lower symmetry strains the crystal by up to 0.4% and shifts atoms by up to 0.01 Å, which is averaged out in the structure that is given."]}, "run_times": {"this_property": ["HSE06 single point with band energies, with its SCF unconverged (15 atoms, 36 k-points, bands at 4 k-points, spin-polarised): 57 s on 32 vCPUs (Intel Xeon).", "HSE06 single point with band energies (15 atoms, 36 k-points, bands at 4 k-points, spin-polarised): 13 min on 32 vCPUs (Intel Xeon).", "PBEsol+U single point, 2 runs (15 atoms, 16 k-points, spin-polarised): 26 to 41 s each on 4 vCPUs (Intel Xeon).", "PBEsol+U search for the lowest filling of the orbitals (15 atoms, 16 k-points, spin-polarised, light settings): 1.9 min on 4 vCPUs (Intel Xeon).", "HSE06 single point (15 atoms, 36 k-points, spin-polarised): 15 min on 16 vCPUs (Intel Xeon).", "r²SCAN single point with independent-particle optics, 2 runs (15 atoms, 144 k-points, spin-polarised): 2.4 min (1 k-point for the optics, 57 empty bands) and 16 min (88 empty bands, k·p interpolation between the k-points) on 16 vCPUs (Intel Xeon).", "Together these used 17 vCPU-hours."]}}